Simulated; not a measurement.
{"material": "amorphous SiO₂/largely crystalline HfO₂ with an oxide layer of 75% Be and 25% Ge", "family": "dipole layers between amorphous silica and largely crystalline hafnia", "design": {"dopant": "Be", "codopant": "Ge", "share": 25}, "added_cations_1e14_per_cm2": {"Be": 5.44, "Ge": 1.81}, "method": "Learned potentials made this structure. NEP89 quenched the two films, and PET-MAD relaxed them, and then, with every mass set to 25 u, melted the middle of the stack at 5000 K, held it at 3200 K for 4.5 ps, cooled it to 1400 K in 9 ps and then to 100 K, and relaxed it. r²SCAN at 500 eV (PAW, Γ point, dipole correction) then relaxed it for up to 12 steps, towards 0.12 eV/Å. Atoms tagged 0 stayed where the potentials put them, and those tagged 2 moved as one body. The undoped stacks' and crystalline oxides' values were calculated beforehand in the DFT code, with the same PAW files. A threshold shift is the vacuum step of a blank, which is the same stack with a layer of HfO₂, less this stack's.", "check_against_measurements": "This method missed its check: for six elements, differences between mean shifts were 0.32 V off, where 0.25 was allowed and predicting no change gives 0.44. That supports a large change's direction, and not its size. The other quantities are unchecked. No measured shift was compared for Be. No measured shift was compared for Ge.", "limits": "There is no silicon channel, gate metal or fixed charge, and the layer was put at the interface by hand. The potentials have no explicit long-range electrostatics. PET-MAD's energies favour large dipoles more than r²SCAN's do, so it probably exaggerates differences between layers. The slab's free faces can set its gap. The melt's height is fixed by an assumed volume for each oxide, which the added thickness mostly repeats.", "note": "This is one small glass. Its step scatters from glass to glass by 0.6 to 1.2 V, depending on the layer, so only the mean of many is a prediction. A state's shares are as the DFT code divides it among the atoms, and another division would give other shares.", "zero_of_the_shifts": "The blank only adds HfO₂ to HfO₂, which should shift nothing, yet its vacuum step lies 0.26 ± 0.05 V from that of the stack with no layer, for an unknown cause. So the zero of these shifts is unsure by about that much, and those from the blank were mostly more negative than the measured ones.", "threshold_shift_of_all_cells_V": {"mean": 0.095, "standard_error": 0.079, "cells": 124, "mean_from_the_stack_with_no_layer": 0.355}, "r2SCAN": {"vacuum_step_hafnia_less_silica_eV": -0.983, "slab_gap_eV": 3.514, "highest_filled_state_shares": {"O": 0.96, "Si": 0.0, "Hf": 0.04, "Ge": 0.0, "Be": 0.0}, "lowest_empty_state_shares": {"O": 0.49, "Si": 0.02, "Hf": 0.37, "Ge": 0.1, "Be": 0.02}, "threshold_shift_V": -1.402, "largest_force_left_eV_per_angstrom": 0.145, "dopants": {"Be": {"effective_coordination_number": 3.4, "oxygen_bond_angstrom": 1.602, "share_of_its_oxygens_on_Si": 0.33, "share_of_its_oxygens_on_Hf": 0.81}, "Ge": {"effective_coordination_number": 3.83, "oxygen_bond_angstrom": 1.754, "share_of_its_oxygens_on_Si": 0.29, "share_of_its_oxygens_on_Hf": 0.29}}, "Si_O_Si_bridges": 41, "oxygens_on_one_Si": 14, "O_O_bonds": 0}, "structure_from_the_learned_potentials": {"cell_angstrom": [10.5, 10.5, 28.0], "elements": "O Si Si Si O O O Si O O O Si Si O Si O Si Si Si O Si O O Si O O O Si Si O O O O O Si O O Si O O Si O O O O Si O O Si O O O O Si O Si O O O Si Si O O Si O O O O O O O O Hf O O Hf O O O O Hf O O Hf Hf O Hf O O O Hf O Hf O O O O O Hf O Hf O O O Hf O O Hf O O Hf Hf O O Hf O O O O Hf Hf O O O O Hf O Hf O O Hf O O O Hf O O O Hf O Hf O O Hf O O Ge O Be Be O Be O Be O Be Ge Be O O O O", "tags": "111000111110010001101110010110011100010110000011001010110000011100100001212122111212211222111112212121112212111121222211221111222212112222221121111111111111111111", "positions_angstrom": [[3.029, 3.293, 12.107], [4.058, 4.216, 11.298], [6.726, 6.976, 9.061], [1.159, 3.825, 5.928], [6.919, 7.622, 5.944], [6.469, 1.469, 6.165], [9.992, 4.443, 9.964], [7.032, 3.181, 11.594], [9.664, 6.328, 14.594], [7.676, 0.096, 11.279], [6.012, 9.092, 15.962], [8.874, 3.632, 6.254], [10.361, 4.846, 8.429], [5.614, 3.923, 11.562], [3.841, 4.795, 5.732], [1.033, 4.197, 7.515], [7.846, 0.888, 6.843], [8.194, 0.975, 9.972], [3.232, 9.686, 10.108], [4.77, 3.497, 5.333], [8.852, 5.314, 10.762], [9.814, 0.848, 10.01], [1.568, 7.736, 15.209], [8.081, 8.376, 6.828], [1.217, 0.791, 8.165], [8.098, 4.387, 11.871], [1.856, 8.238, 7.346], [2.93, 7.359, 15.984], [0.503, 10.474, 9.344], [8.982, 2.022, 6.547], [10.392, 9.069, 8.797], [4.718, 8.027, 12.444], [5.825, 7.298, 10.347], [9.548, 6.52, 11.597], [2.26, 1.358, 7.062], [3.602, 4.779, 7.331], [3.718, 9.927, 8.555], [7.213, 0.489, 12.817], [2.317, 4.683, 5.14], [7.58, 2.461, 10.253], [2.49, 3.233, 13.639], [7.567, 8.204, 8.387], [1.594, 2.268, 5.913], [10.159, 4.002, 5.302], [4.715, 6.122, 5.41], [6.066, 3.047, 6.216], [3.852, 5.797, 11.545], [4.148, 10.382, 11.202], [0.318, 7.854, 7.821], [0.245, 6.421, 8.595], [1.689, 10.145, 10.388], [8.157, 9.908, 6.286], [0.865, 2.938, 13.597], [4.162, 3.597, 8.273], [8.211, 0.408, 14.079], [4.39, 7.242, 11.075], [7.372, 3.883, 5.692], [3.384, 2.216, 7.874], [7.768, 0.681, 8.428], [3.17, 9.232, 7.179], [5.41, 7.195, 6.42], [3.816, 3.94, 9.758], [7.8, 5.898, 9.661], [10.283, 3.084, 14.814], [5.585, 6.609, 7.935], [2.811, 0.039, 6.286], [3.465, 9.516, 13.924], [9.612, 7.793, 6.7], [8.996, 4.578, 7.576], [4.389, 8.449, 6.488], [5.712, 3.369, 7.788], [3.259, 8.042, 10.271], [4.31, 0.093, 22.432], [5.926, 10.053, 13.27], [5.782, 0.094, 21.047], [3.21, 6.959, 18.806], [3.017, 8.85, 22.804], [8.302, 7.092, 20.852], [9.643, 2.079, 18.684], [7.355, 9.039, 19.009], [3.67, 1.767, 16.308], [8.306, 3.593, 20.854], [4.156, 6.862, 15.036], [4.31, 3.593, 22.434], [6.894, 5.346, 21.338], [5.269, 7.056, 17.877], [0.24, 5.95, 16.411], [5.777, 7.094, 21.044], [0.211, 1.843, 22.855], [0.21, 8.844, 22.857], [8.517, 3.777, 18.712], [9.04, 8.556, 13.689], [7.407, 4.872, 15.199], [7.067, 1.835, 18.991], [1.807, 5.392, 19.205], [3.057, 0.094, 20.846], [5.458, 8.842, 22.86], [8.766, 8.231, 16.19], [9.562, 3.593, 22.435], [10.199, 10.272, 17.588], [1.644, 5.348, 21.333], [1.796, 2.036, 19.269], [5.593, 1.239, 16.527], [2.931, 4.636, 14.3], [1.647, 1.845, 21.331], [0.526, 7.096, 21.042], [1.146, 7.991, 12.646], [6.897, 1.843, 21.34], [8.772, 3.581, 14.527], [7.229, 3.536, 17.07], [8.481, 0.299, 18.716], [9.425, 10.147, 15.441], [5.782, 3.594, 21.048], [4.685, 3.093, 17.782], [1.646, 8.846, 21.33], [0.531, 0.095, 21.041], [0.209, 5.345, 22.857], [5.455, 5.345, 22.86], [7.036, 5.082, 19.227], [2.886, 3.714, 18.804], [9.56, 7.094, 22.434], [8.308, 0.087, 20.854], [4.271, 5.204, 19.098], [10.233, 1.769, 15.791], [2.512, 0.354, 17.169], [0.782, 1.485, 17.613], [3.055, 3.596, 20.85], [9.565, 0.091, 22.434], [8.268, 5.346, 22.808], [8.271, 1.846, 22.809], [5.736, 5.033, 17.753], [3.015, 5.35, 22.804], [7.052, 6.832, 14.322], [5.451, 4.634, 15.432], [6.896, 8.844, 21.338], [3.05, 7.103, 20.848], [0.53, 3.596, 21.042], [3.018, 1.846, 22.803], [4.307, 7.096, 22.433], [5.459, 1.843, 22.86], [7.018, 8.01, 17.371], [9.722, 5.126, 17.848], [8.268, 8.843, 22.81], [5.573, 8.168, 14.207], [6.848, 2.08, 12.756], [0.712, 10.199, 14.541], [10.074, 7.316, 13.021], [0.488, 4.283, 15.661], [6.196, 2.271, 17.634], [6.455, 0.072, 16.214], [2.052, 8.67, 19.112], [8.514, 7.526, 14.791], [7.398, 6.07, 16.776], [4.435, 9.814, 12.557], [3.242, 2.028, 14.437], [4.171, 5.233, 14.817], [1.796, 9.046, 13.921], [2.518, 9.472, 17.89], [2.202, 2.968, 16.991], [3.357, 8.448, 17.06], [2.337, 6.152, 16.919], [7.84, 0.149, 16.81]]}, "structure_after_r2SCAN": {"cell_angstrom": [10.5, 10.5, 28.0], "elements": "O Si Si Si O O O Si O O O Si Si O Si O Si Si Si O Si O O Si O O O Si Si O O O O O Si O O Si O O Si O O O O Si O O Si O O O O Si O Si O O O Si Si O O Si O O O O O O O O Hf O O Hf O O O O Hf O O Hf Hf O Hf O O O Hf O Hf O O O O O Hf O Hf O O O Hf O O Hf O O Hf Hf O O Hf O O O O Hf Hf O O O O Hf O Hf O O Hf O O O Hf O O O Hf O Hf O O Hf O O Ge O Be Be O Be O Be O Be Ge Be O O O O", "tags": "111000111110010001101110010110011100010110000011001010110000011100100001212122111212211222111112212121112212111121222211221111222212112222221121111111111111111111", "positions_angstrom": [[3.204, 3.447, 12.203], [4.186, 4.303, 11.283], [6.733, 6.984, 9.054], [1.159, 3.825, 5.928], [6.919, 7.622, 5.944], [6.469, 1.469, 6.165], [10.016, 4.45, 9.961], [7.165, 3.274, 11.59], [9.691, 6.616, 14.505], [7.773, 0.215, 11.376], [6.321, 9.551, 15.886], [8.874, 3.632, 6.254], [10.361, 4.846, 8.429], [5.731, 3.953, 11.489], [3.841, 4.795, 5.732], [1.033, 4.197, 7.515], [7.846, 0.888, 6.843], [8.23, 1.011, 9.98], [3.266, 9.726, 10.116], [4.77, 3.497, 5.333], [8.91, 5.391, 10.724], [9.841, 0.848, 9.999], [1.652, 8.154, 15.231], [8.081, 8.376, 6.828], [1.217, 0.791, 8.165], [8.183, 4.51, 11.876], [1.856, 8.238, 7.346], [3.01, 7.754, 16.008], [0.522, 10.467, 9.345], [8.982, 2.022, 6.547], [10.392, 9.069, 8.797], [4.889, 8.156, 12.492], [5.904, 7.402, 10.349], [9.657, 6.619, 11.467], [2.26, 1.358, 7.062], [3.602, 4.779, 7.331], [3.718, 9.927, 8.555], [7.312, 0.638, 12.912], [2.317, 4.683, 5.14], [7.684, 2.522, 10.254], [2.781, 3.506, 13.764], [7.567, 8.204, 8.387], [1.594, 2.268, 5.913], [10.159, 4.002, 5.302], [4.715, 6.122, 5.41], [6.066, 3.047, 6.216], [4.016, 5.878, 11.549], [4.197, 10.491, 11.145], [0.318, 7.854, 7.821], [0.245, 6.421, 8.595], [1.708, 10.146, 10.39], [8.157, 9.908, 6.286], [1.15, 3.368, 13.775], [4.162, 3.597, 8.273], [8.093, 0.543, 14.389], [4.514, 7.352, 11.152], [7.372, 3.883, 5.692], [3.384, 2.216, 7.874], [7.768, 0.681, 8.428], [3.17, 9.232, 7.179], [5.41, 7.195, 6.42], [3.851, 3.968, 9.765], [7.81, 5.9, 9.632], [10.516, 3.532, 14.918], [5.585, 6.609, 7.935], [2.811, 0.039, 6.286], [3.504, 9.726, 13.803], [9.612, 7.793, 6.7], [8.996, 4.578, 7.576], [4.389, 8.449, 6.488], [5.712, 3.369, 7.788], [3.336, 8.104, 10.363], [4.801, 0.554, 22.487], [5.952, 10.295, 13.251], [6.273, 0.555, 21.102], [3.568, 7.406, 18.836], [3.508, 9.311, 22.859], [8.793, 7.553, 20.908], [10.091, 2.529, 18.71], [7.81, 9.456, 19.085], [4.16, 2.184, 16.379], [8.796, 4.054, 20.909], [4.254, 7.184, 15.129], [4.801, 4.054, 22.49], [7.385, 5.807, 21.393], [5.728, 7.588, 17.876], [0.282, 6.528, 16.488], [6.268, 7.555, 21.1], [0.702, 2.304, 22.91], [0.701, 9.306, 22.912], [8.964, 4.246, 18.784], [9.086, 8.795, 13.39], [7.798, 5.337, 15.192], [7.52, 2.274, 18.978], [2.292, 5.816, 19.296], [3.548, 0.555, 20.901], [5.949, 9.303, 22.915], [9.237, 8.622, 16.073], [10.053, 4.054, 22.49], [10.613, 10.72, 17.568], [2.134, 5.809, 21.388], [2.245, 2.489, 19.317], [6.129, 1.749, 16.381], [3.302, 4.879, 14.404], [2.138, 2.306, 21.386], [1.017, 7.558, 21.097], [1.243, 8.081, 12.621], [7.388, 2.304, 21.395], [8.998, 3.88, 14.505], [7.696, 4.041, 17.099], [8.881, 0.743, 18.784], [9.774, 10.63, 15.589], [6.273, 4.055, 21.103], [5.159, 3.504, 17.835], [2.137, 9.307, 21.385], [1.022, 0.556, 21.096], [0.699, 5.806, 22.912], [5.946, 5.806, 22.916], [7.47, 5.53, 19.281], [3.369, 4.147, 18.847], [10.051, 7.555, 22.489], [8.799, 0.548, 20.909], [4.701, 5.698, 19.03], [10.534, 2.173, 15.853], [2.969, 0.802, 17.256], [1.239, 1.97, 17.665], [3.546, 4.057, 20.905], [10.056, 0.552, 22.489], [8.759, 5.807, 22.863], [8.762, 2.307, 22.864], [6.22, 5.555, 17.773], [3.506, 5.811, 22.859], [7.197, 7.258, 14.374], [5.825, 5.126, 15.529], [7.386, 9.305, 21.393], [3.541, 7.564, 20.903], [1.02, 4.057, 21.097], [3.509, 2.308, 22.858], [4.798, 7.557, 22.488], [5.949, 2.304, 22.915], [7.41, 8.596, 17.339], [10.11, 5.715, 18.11], [8.759, 9.304, 22.866], [5.669, 8.487, 14.303], [7.073, 2.241, 12.819], [0.761, 10.509, 14.287], [10.102, 7.505, 12.865], [0.521, 4.765, 15.848], [6.666, 2.742, 17.577], [6.986, 0.546, 15.882], [2.518, 9.158, 19.181], [8.696, 7.965, 14.667], [7.89, 6.584, 16.781], [4.509, 9.968, 12.514], [3.519, 2.286, 14.556], [4.472, 5.587, 14.939], [1.837, 9.276, 13.784], [2.944, 9.911, 17.92], [2.634, 3.412, 17.023], [3.61, 8.837, 17.01], [2.356, 6.659, 17.014], [8.15, 0.367, 16.939]]}, "run_times": ["melt and quench of 2 cells with the learned potential PET-MAD, 64 runs (162 atoms): 2,275 to 5,627 s each on 4 vCPUs (AMD EPYC, Intel Xeon).", "r²SCAN relaxation, 128 runs (162 atoms): 109 to 960 s each on 16 vCPUs (AMD EPYC, Intel Xeon).", "HSE06 single point, 4 runs (162 atoms): 334 to 816 s each on 16 vCPUs (AMD EPYC, Intel Xeon)."]}